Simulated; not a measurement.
{"formula": "Zr5Ga3", "space_group": "P6_3/mcm", "property": "pair of antisites", "of": {"defect": "Ga and Zr on each other's sites", "charge": 0}, "method": {"name": "r²SCAN supercell, relaxed in a fixed cell", "program": "dft", "known_error": "It wasn't checked against measurement; in our tests larger cells changed it by up to 0.52 eV, and may change it by more where the two atoms aren't neighbours or leave their sites."}, "notes": ["Two nearby atoms of unlike elements, from among Ga and Zr, were exchanged in a ferromagnetic supercell of 48 atoms that repeats every 9.9 Å, and all atoms were relaxed in the fixed cell.", "An element's sites are numbered in the order in which the structure lists them."], "caution": "The crystal's structure or ground state is in some doubt; see the notes after the results.", "structure": {"cell": {"a": 8.091, "c": 5.768}, "sites": [["Zr", "4d", "1/3", "2/3", 0], ["Zr", "6g", 0.2429, 0, 0.25], ["Ga", "6g", 0.6079, 0, 0.25]], "relaxed_in": "r²SCAN", "starting_structure": "a calculated one from the Materials Project"}, "values": {"energy_to_exchange_two_nearby_atoms_eV": 2.43}, "ground_state": {"method": "r²SCAN", "program": "dft", "energy_above_hull_meV_per_atom": 4, "magnetic_order": "ferromagnetic"}, "notes_on_the_results": {"notes": ["The cheapest pair is Ga–Zr1 (2.88 Å), whose exchange takes 2.43 eV.", "The mean distance to the atoms that were nearest to each site goes from 2.86 to 2.94 Å with Zr on Ga's site (1 Ga and 6 Zr, which end at 2.84 to 3.09 Å) and from 2.88 to 2.86 Å with Ga on Zr1's site (3 Zr and 5 Ga, which end at 2.66 to 3.18 Å). Those atoms are each site's nearest before the swap, and needn't be so afterwards.", "It changes the crystal's net moment by −4.60 μB.", "A learned potential (PET-OMat) gave DFT its first guesses, and found no other low minimum by pushing the atoms around this pair, leaving aside any in which it goes back. Also relaxed: Ga–Zr2 (3.13 Å), 0.26 eV higher; Ga–Zr2 (2.95 Å), 0.30 eV higher; Ga–Zr2 (2.77 Å), 0.62 eV higher. That comparison is only on the relaxation's coarser k-points.", "The remaining notes are on the crystal's structure and ground state.", "Learned potentials relaxed some other structures of this formula and put them higher, and DFT didn't calculate them, so one may still be lower.", "DFT often gives a metal weak moments that the real one lacks, so this one's may not be real."]}, "run_times": {"this_property": ["The learned potential PET-OMat, relaxations of a supercell with an antisite pair (48 atoms, 4 defect positions): 47 s on 16 vCPUs (AMD EPYC).", "r²SCAN relaxation in a fixed cell, 5 runs (48 atoms, 3×3×3 k-mesh, spin-polarised): from 2.0 min (4 steps) to 13 min (10 steps) on 16 vCPUs (AMD EPYC), summing to 35 min.", "r²SCAN single point, 10 runs (spin-polarised): from 33 s (16 atoms, 384 k-points) to 15 min (48 atoms, 128 k-points) on 16 vCPUs (AMD EPYC), summing to 45 min.", "r²SCAN single point (16 atoms, 81 k-points, spin-polarised): 28 s on 4 vCPUs (AMD EPYC).", "Together these used 21 vCPU-hours.", "Its runs, timed or not, include those on the perfect crystal."]}}